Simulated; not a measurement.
{"formula": "HfTi2Al5", "space_group": "I4/mmm", "property": "Bader charges", "method": {"name": "r²SCAN, with Bader's analysis of the density", "program": "our DFT code", "known_error": "In our tests on over 100 crystals, our DFT code's and VASP's mean charges of an element differed by 0.01 e in the median, and by about 0.3 e at most, in perchlorates, where our DFT code's match a calculation with all the electrons."}, "notes": ["Sites are numbered by element in the order of the structure's list, and are given only where an element's atoms differ by 0.05 e or more.", "A Bader charge is not an oxidation state: in a salt it's usually smaller, and in an alloy it also counts how the atoms share the space.", "Our own script averages the atoms' charges, and gives any maximum of the density on a bond between two like atoms of a non-metal or metalloid to those atoms.", "Electrons between the atoms, as in an electride, count as an atom's unless the density has a maximum there.", "The values leave out spin–orbit coupling."], "values": {"mean_charges_e": {"Hf": 0.71, "Ti": 0.76, "Al": -0.45}, "charges_of_unlike_sites_e": {"Al1": -0.34, "Al2": -0.47}, "mean_basin_volumes_Å3": {"Hf": 17.1, "Ti": 12.9, "Al": 17.7}}, "structure": {"cell": {"a": 3.985, "c": 16.543}, "sites": [["Hf", "2a", 0, 0, 0], ["Ti", "4e", 0, 0, 0.2429], ["Al", "2b", 0, 0, 0.5], ["Al", "8g", 0, 0.5, 0.129]], "relaxed_in": "r²SCAN", "starting_structure": "a calculated one from the Alexandria database"}, "ground_state": {"method": "r²SCAN", "program": "our DFT code", "energy_above_hull_meV_per_atom": 15, "magnetic_order": "none"}, "run_times": {"this_property": ["Our DFT code, r²SCAN single point with Bader charges (8 atoms, 675 k-points): 17 s on 4 vCPUs (AMD EPYC)."]}}